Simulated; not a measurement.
{"formula": "RbAg2MnBr6", "space_group": "P1", "property": "plasma frequency and Fermi velocity", "method": {"name": "r²SCAN+U+rVV10 (U = 1.7 eV on Mn)", "program": "The DFT code and BoltzTraP2 26.3.1", "known_error": "In our tests on 28 metals, its plasma frequencies missed the measured ones by 13% in the median and were mostly too high, most of all in the magnets Fe and FeSn, at 1.7 and 2.6 times the measured."}, "notes": ["BoltzTraP2 interpolated the bands from 1015 irreducible k-points. The sums over the Fermi surface are at 300 K, without spin–orbit coupling. The plasma frequency is Drude's, unscreened. All electrons are taken to have one mean free path λ, which isn't calculated. Correlations that make electrons heavier are left out.", "These figures depend on the U, and this method can leave a real Mott insulator metallic.", "These are the figures of the magnetic order that is given, and can change much with that order.", "The remaining notes are on the crystal's structure and ground state.", "r²SCAN+U+rVV10 can choose the wrong magnetic order, or give one to a crystal that really has none."], "caution": "The crystal's structure or ground state is in some doubt; see the notes after the results.", "values": {"plasma_frequency_eV": 1.66, "rms_fermi_velocity_1e5_m_per_s": 3.21, "resistivity_times_mean_free_path_1e-16_ohm_m2": 59.5, "lowest_plasma_frequency_eV": 0.72, "highest_plasma_frequency_eV": 2.45, "resistivity_times_mean_free_path_along_best_axis_1e-16_ohm_m2": 30.0, "resistivity_times_mean_free_path_along_worst_axis_1e-16_ohm_m2": 231, "spin_polarisation_of_current_percent": 3}, "structure": {"cell": {"a": 7.389, "b": 7.117, "c": 7.157, "alpha": 67.9, "beta": 69.72, "gamma": 60.38}, "sites": [["Rb", "1a", 0, 0, 0], ["Ag", "1a", 0.264, 1.201, 0.3043], ["Ag", "1a", 0.6965, 0.7381, 0.7885], ["Mn", "1a", 0.6904, 0.458, 0.3996], ["Br", "1a", -0.0206, 0.4284, 0.5861], ["Br", "1a", 0.428, 0.7902, 0.5729], ["Br", "1a", 0.4649, 1.0723, 0.9598], ["Br", "1a", 0.4533, 0.4929, 0.182], ["Br", "1a", 0.9604, 0.5302, 0.0583], ["Br", "1a", 0.8789, 1.0308, 0.4895]], "relaxed_in": "r²SCAN+U+rVV10 (U = 1.7 eV on Mn)", "starting_structure": "a calculated one from the Alexandria database"}, "ground_state": {"method": "r²SCAN+U+rVV10", "program": "dft", "energy_above_hull_meV_per_atom": 67, "magnetic_order": "ferromagnetic", "kind_of_order_is_decided_in_this_method": false}, "notes_on_the_results": {"notes": ["The plasma frequency is 2.45 eV along [1−1−1], 1.34 at 2° from [1−11] and 0.72 at 11° from [11−1], with a root mean square of 1.66.", "The resistivity times λ is 30.0 × 10⁻¹⁶ Ω m² along [1−1−1], 78.7 at 2° from [1−11] and 231 at 11° from [11−1], with a harmonic mean of 59.5.", "The mean plasma frequency is 1.19 eV for the majority spin and 1.16 eV for the minority spin, which add in squares. In these sums the two spins have 0.17 and 0.13 states per eV and atom, with root-mean-square velocities of 3.09 and 3.37 × 10⁵ m/s. With one relaxation time, the current's spin polarisation is 3%, in favour of the majority spin.", "The remaining notes are on the crystal's structure and ground state.", "The crystal's relaxation moved far from the starting structure.", "The magnetic order is undecided, since the lowest states are too close to rank with confidence.", "The crystal comes out as a metal with its U, which suits insulators: a U favours moments, and an order of charges or orbitals that would open a gap can be missed."]}, "run_times": {"this_property": ["r²SCAN+U+rVV10 single point with band energies, 6 runs (10 atoms, 392 k-points, spin-polarised): from 52 s (bands at 320 k-points) to 3.3 min (bands at 507 k-points) on 16 vCPUs, summing to 15 min.", "BoltzTraP2, band interpolation and Boltzmann transport, 3 runs (10 atoms, 5 bands): from 4 s (146 irreducible k-points) to 5 s (1,015 irreducible k-points) on 4 vCPUs (AMD EPYC), summing to 13 s.", "Together these used 3.9 vCPU-hours."]}}